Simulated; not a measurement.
{"series": "Core levels after adsorption of MeNH2 on hydroxylated SiO₂", "what_changes": "its form and face", "about": "These values are gathered from the members' own records, and the series may have further members that aren't given here. A pair of members is compared in the methods that have both. The methods disagree on it if two put it in opposite orders, each by more than any stated margin, and it's otherwise too close to tell if one is within that margin. Signs are counted likewise. A percentage is null where the mean size is within the margin. Agreement between methods doesn't show that they're right.", "quantities": [{"quantity": "N 1s binding energy from the clean face's vacuum level, in eV", "methods_and_checks": ["Plane-wave PAW DFT in VASP 6.6.1, as the difference of total energies with and without a core hole, corrected on a surface for the hole's periodic images. Each functional takes the same structure, which r²SCAN+rVV10 in our DFT code relaxed, mostly from a learned potential's proposal. Each element's binding energies are tied to one measured line, so the functionals' agreement on their size shows little, and it's their changes between members that test them. The runs have a frozen core, and on our test molecules r²SCAN's 2p shifts of Al, Si, P and S were on average 6 to 7% larger than all-electron PySCF's, by up to 0.6 eV, and some metals' were off by as large a share or more. A small shift whose initial- and final-state parts nearly cancel can be off by a larger one. A member with unlike atoms of an element gives the sort that its note names. Unless the quantity names an element, that atom can be of another element from one member to the next, as the one that binds comes first. Outside metals each face has its own zero, its vacuum level, so a change of binding energy between faces includes that of their potentials, and spectra wouldn't show it as it stands. Members can differ in their site and coverage, and their own records have the known errors."], "members": [{"member": "α-cristobalite SiO₂(101) with 4.9 single silanols per nm²", "note": "1s of N in MeNH2 (which has no bond to the surface), bonded to 2 H and C; its sort is unchecked against measurements", "r²SCAN": 405.57, "HSE06": 405.59, "PBEsol": 405.59}, {"member": "amorphous SiO₂ with 4.1 OH per nm²", "note": "1s of N in MeNH2 (which has no bond to the surface), bonded to 2 H and C; its sort is unchecked against measurements", "r²SCAN": 405.46, "HSE06": 405.47, "PBEsol": 405.45}], "agreement": {"margin": 0.1, "all methods": {"on_each_member's_sign": {"agree": 2, "disagree": 0}, "on_each_pair's_order": {"agree": 1, "disagree": 0}}, "HSE06 against r²SCAN": {"on_each_member's_sign": {"agree": 2, "disagree": 0}, "on_each_pair's_order": {"agree": 1, "disagree": 0}, "mean_difference": 0.015, "mean_absolute_difference_as_percent_of_the_mean_size": 0.0, "mean_absolute_difference_in_changes_between_members_as_percent_of_their_mean_size": 9.1}, "PBEsol against r²SCAN": {"on_each_member's_sign": {"agree": 2, "disagree": 0}, "on_each_pair's_order": {"agree": 1, "disagree": 0}, "mean_difference": 0.005, "mean_absolute_difference_as_percent_of_the_mean_size": 0.0, "mean_absolute_difference_in_changes_between_members_as_percent_of_their_mean_size": 27.3}}}, {"quantity": "shift from free MeNH2's N bonded to 2 H and C, in eV", "methods_and_checks": ["Plane-wave PAW DFT in VASP 6.6.1, as the difference of total energies with and without a core hole, corrected on a surface for the hole's periodic images. Each functional takes the same structure, which r²SCAN+rVV10 in our DFT code relaxed, mostly from a learned potential's proposal. Each element's binding energies are tied to one measured line, so the functionals' agreement on their size shows little, and it's their changes between members that test them. The runs have a frozen core, and on our test molecules r²SCAN's 2p shifts of Al, Si, P and S were on average 6 to 7% larger than all-electron PySCF's, by up to 0.6 eV, and some metals' were off by as large a share or more. A small shift whose initial- and final-state parts nearly cancel can be off by a larger one. A member with unlike atoms of an element gives the sort that its note names. Unless the quantity names an element, that atom can be of another element from one member to the next, as the one that binds comes first. Outside metals each face has its own zero, its vacuum level, so a change of binding energy between faces includes that of their potentials, and spectra wouldn't show it as it stands. Members can differ in their site and coverage, and their own records have the known errors."], "members": [{"member": "α-cristobalite SiO₂(101) with 4.9 single silanols per nm²", "note": "1s of N in MeNH2 (which has no bond to the surface), bonded to 2 H and C; counted from free MeNH2's N bonded to 2 H and C; its sort is unchecked against measurements", "r²SCAN": 0.47, "HSE06": 0.48, "PBEsol": 0.44}, {"member": "amorphous SiO₂ with 4.1 OH per nm²", "note": "1s of N in MeNH2 (which has no bond to the surface), bonded to 2 H and C; counted from free MeNH2's N bonded to 2 H and C; its sort is unchecked against measurements", "r²SCAN": 0.36, "HSE06": 0.36, "PBEsol": 0.3}], "agreement": {"margin": 0.1, "all methods": {"on_each_member's_sign": {"agree": 2, "disagree": 0}, "on_each_pair's_order": {"agree": 1, "disagree": 0}}, "HSE06 against r²SCAN": {"on_each_member's_sign": {"agree": 2, "disagree": 0}, "on_each_pair's_order": {"agree": 1, "disagree": 0}, "mean_difference": 0.005, "mean_absolute_difference_as_percent_of_the_mean_size": 1.2, "mean_absolute_difference_in_changes_between_members_as_percent_of_their_mean_size": 9.1}, "PBEsol against r²SCAN": {"on_each_member's_sign": {"agree": 2, "disagree": 0}, "on_each_pair's_order": {"agree": 1, "disagree": 0}, "mean_difference": -0.045, "mean_absolute_difference_as_percent_of_the_mean_size": 10.8, "mean_absolute_difference_in_changes_between_members_as_percent_of_their_mean_size": 27.3}}}, {"quantity": "C 1s binding energy from the clean face's vacuum level, in eV", "methods_and_checks": ["Plane-wave PAW DFT in VASP 6.6.1, as the difference of total energies with and without a core hole, corrected on a surface for the hole's periodic images. Each functional takes the same structure, which r²SCAN+rVV10 in our DFT code relaxed, mostly from a learned potential's proposal. Each element's binding energies are tied to one measured line, so the functionals' agreement on their size shows little, and it's their changes between members that test them. The runs have a frozen core, and on our test molecules r²SCAN's 2p shifts of Al, Si, P and S were on average 6 to 7% larger than all-electron PySCF's, by up to 0.6 eV, and some metals' were off by as large a share or more. A small shift whose initial- and final-state parts nearly cancel can be off by a larger one. A member with unlike atoms of an element gives the sort that its note names. Unless the quantity names an element, that atom can be of another element from one member to the next, as the one that binds comes first. Outside metals each face has its own zero, its vacuum level, so a change of binding energy between faces includes that of their potentials, and spectra wouldn't show it as it stands. Members can differ in their site and coverage, and their own records have the known errors."], "members": [{"member": "α-cristobalite SiO₂(101) with 4.9 single silanols per nm²", "note": "1s of C in MeNH2 (which has no bond to the surface), bonded to 3 H and N; its sort is unchecked against measurements", "r²SCAN": 291.58, "HSE06": 291.58, "PBEsol": 291.52}, {"member": "amorphous SiO₂ with 4.1 OH per nm²", "note": "1s of C in MeNH2 (which has no bond to the surface), bonded to 3 H and N; its sort is unchecked against measurements", "r²SCAN": 291.74, "HSE06": 291.76, "PBEsol": 291.69}], "agreement": {"margin": 0.1, "all methods": {"on_each_member's_sign": {"agree": 2, "disagree": 0}, "on_each_pair's_order": {"agree": 1, "disagree": 0}}, "HSE06 against r²SCAN": {"on_each_member's_sign": {"agree": 2, "disagree": 0}, "on_each_pair's_order": {"agree": 1, "disagree": 0}, "mean_difference": 0.01, "mean_absolute_difference_as_percent_of_the_mean_size": 0.0, "mean_absolute_difference_in_changes_between_members_as_percent_of_their_mean_size": 12.5}, "PBEsol against r²SCAN": {"on_each_member's_sign": {"agree": 2, "disagree": 0}, "on_each_pair's_order": {"agree": 1, "disagree": 0}, "mean_difference": -0.055, "mean_absolute_difference_as_percent_of_the_mean_size": 0.0, "mean_absolute_difference_in_changes_between_members_as_percent_of_their_mean_size": 6.2}}}, {"quantity": "shift from free MeNH2's C bonded to 3 H and N, in eV", "methods_and_checks": ["Plane-wave PAW DFT in VASP 6.6.1, as the difference of total energies with and without a core hole, corrected on a surface for the hole's periodic images. Each functional takes the same structure, which r²SCAN+rVV10 in our DFT code relaxed, mostly from a learned potential's proposal. Each element's binding energies are tied to one measured line, so the functionals' agreement on their size shows little, and it's their changes between members that test them. The runs have a frozen core, and on our test molecules r²SCAN's 2p shifts of Al, Si, P and S were on average 6 to 7% larger than all-electron PySCF's, by up to 0.6 eV, and some metals' were off by as large a share or more. A small shift whose initial- and final-state parts nearly cancel can be off by a larger one. A member with unlike atoms of an element gives the sort that its note names. Unless the quantity names an element, that atom can be of another element from one member to the next, as the one that binds comes first. Outside metals each face has its own zero, its vacuum level, so a change of binding energy between faces includes that of their potentials, and spectra wouldn't show it as it stands. Members can differ in their site and coverage, and their own records have the known errors."], "members": [{"member": "α-cristobalite SiO₂(101) with 4.9 single silanols per nm²", "note": "1s of C in MeNH2 (which has no bond to the surface), bonded to 3 H and N; counted from free MeNH2's C bonded to 3 H and N; its sort is unchecked against measurements", "r²SCAN": -0.03, "HSE06": -0.04, "PBEsol": -0.09}, {"member": "amorphous SiO₂ with 4.1 OH per nm²", "note": "1s of C in MeNH2 (which has no bond to the surface), bonded to 3 H and N; counted from free MeNH2's C bonded to 3 H and N; its sort is unchecked against measurements", "r²SCAN": 0.13, "HSE06": 0.14, "PBEsol": 0.07}], "agreement": {"margin": 0.1, "all methods": {"on_each_member's_sign": {"agree": 0, "disagree": 0, "too_close_to_tell": 2}, "on_each_pair's_order": {"agree": 1, "disagree": 0}}, "HSE06 against r²SCAN": {"on_each_member's_sign": {"agree": 1, "disagree": 0, "too_close_to_tell": 1}, "on_each_pair's_order": {"agree": 1, "disagree": 0}, "mean_difference": 0.0, "mean_absolute_difference_as_percent_of_the_mean_size": null, "mean_absolute_difference_in_changes_between_members_as_percent_of_their_mean_size": 12.5}, "PBEsol against r²SCAN": {"on_each_member's_sign": {"agree": 0, "disagree": 0, "too_close_to_tell": 2}, "on_each_pair's_order": {"agree": 1, "disagree": 0}, "mean_difference": -0.06, "mean_absolute_difference_as_percent_of_the_mean_size": null, "mean_absolute_difference_in_changes_between_members_as_percent_of_their_mean_size": 0.0}}}]}